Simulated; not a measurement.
{"formula": "Mg2IrSn2", "space_group": "C2/m", "property": "orbital make-up of the electronic states", "method": {"name": "r²SCAN, with Löwdin's projections of the states", "program": "our DFT code", "known_error": "In our tests on 61 crystals, our DFT code and VASP agreed within 0.05 eV on a centre and 1 point on a share nine times in ten, but another choice of orbitals often changes a share by 10 to 60% of itself, and typically moves a centre by 0.1 eV, or by 0.3 for an early metal's d and 0.7 for a metal's p."}, "notes": ["Our DFT code projects the states on free atoms' orbitals, made orthogonal by Löwdin's method, and our own script averages over energy, so counts and shares are approximate.", "A shell's centre is the mean energy of the middle 80% of its filled states, over all its element's atoms, and its marks are the means around their 10% and 90% points. Its count includes its share of the bonds, so a formally empty shell has one too.", "Energies are from the Fermi level, and states are counted down to −12 eV, or −17 for Sn 5s and Sn 5p. A shell may have gaps between its marks, so its centre is a mean and needn't be a level. Weight in a distant band can pull a mark far out, and the centre too.", "Densities of states are of both spins, and are converged to about 5%, except beside narrow peaks and in dips. Those at the Fermi level are averaged over about 0.1 eV, so beside a steep edge they take in its tail.", "The rest of the states lies in shells that aren't named, such as most elements' outer s, or in no orbital, as between the atoms. Most metals' empty p shells aren't projected on, so their neighbours' counts and shares take in part of that weight.", "These states are calculated without spin–orbit coupling, which would split Ir 5d and Sn 5p.", "The remaining notes are on the crystal's structure and ground state.", "r²SCAN puts grey tin, the reference for Sn, about 0.1 eV per atom too far below white tin, the metal (against the real difference in Mehl et al., arXiv:2010.07168). So a metal's formation energy can be about 0.1 eV too high for each Sn atom, as our fit to measured intermetallics also finds, with a wide scatter. That changes its energy above the hull only where elemental Sn is a competing phase."], "structure": {"cell": {"a": 9.914, "b": 4.122, "c": 11.347, "beta": 111.45}, "sites": [["Mg", "4i", 0.0229, 0, 0.1904], ["Mg", "4i", 0.1921, 0, 0.6522], ["Ir", "4i", 0.3029, 0, 0.1809], ["Sn", "4i", 0.3412, 0, 0.9539], ["Sn", "4i", 0.4575, 0, 0.6077]], "relaxed_in": "r²SCAN", "starting_structure": "a guess, made by putting other elements into a known structure and scaling its cell"}, "values": {"filled_shells": {"Ir 5d": {"electrons_per_atom": 8.5, "centre_eV": -2.63, "lower_mark_eV": -4.3, "upper_mark_eV": -1.2}, "Sn 5s": {"electrons_per_atom": 1.6, "centre_eV": -7.64, "lower_mark_eV": -9.9, "upper_mark_eV": -2.8}, "Sn 5p": {"electrons_per_atom": 3.2, "centre_eV": -3.12, "lower_mark_eV": -6.6, "upper_mark_eV": -0.6}}, "states_at_the_fermi_level_per_eV_per_atom": 0.36, "mean_states_per_eV_per_atom_in_ranges_from_the_fermi_level": {"−1.5 to 0 eV": 0.45, "−0.3 to 0 eV": 0.37, "0 to 0.3 eV": 0.36, "0 to 1.5 eV": 0.3}, "shares_at_the_fermi_level_percent": {"Sn 5p": 52, "Ir 5d": 23, "Sn 5s": 5, "the rest": 21}, "states_at_the_fermi_level_per_eV_per_atom_of_its_element": {"Ir 5d": 0.41, "Sn 5s": 0.041, "Sn 5p": 0.47}}, "ground_state": {"method": "r²SCAN", "program": "our DFT code", "energy_above_hull_meV_per_atom": 73, "magnetic_order": "none"}, "notes_on_the_results": {"notes": ["Within 1.5 eV of the Fermi level the density of states, per eV and atom and averaged over about 0.1 eV, is highest (0.60) at the lower end of that range. Within 1.5 eV of the Fermi level it is lowest (0.17) at the upper end of that range."]}, "run_times": {"this_property": ["Our DFT code, r²SCAN single point with density of states (10 atoms, 10×10×10 k-mesh, 18×18×18 k-mesh for the density of states): 1.9 min on 16 vCPUs (AMD EPYC)."]}}